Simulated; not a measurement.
{"material": "amorphous Mg₂Y₂O₅ on monolayer WSe₂", "family": "amorphous insulators on monolayer channels", "design": {"channel": "WSe2", "host": "Mg", "guest": "Y", "share": 0.5, "nitrogen": 0}, "what": "one periodic stack of amorphous Mg₂Y₂O₅ and monolayer WSe₂, with two interfaces", "formula": "Mg30W12Y30H8O79Se24", "method": "A stack is periodic, with one perfect trigonal prismatic sheet of 12 formula units between the two faces of a film of the insulator. The film was melted and quenched alone by the learned potential PET-MAD, with every mass set to 25 u, and four hydrogens on each face, which extra anions balance (two H₂O in an oxide). Restraints kept it within 21 Å, the anions apart, and each hydrogen on an anion near its face. That potential, with D3's dispersion, laid the sheet on the film and set the stack's height. Then r²SCAN+rVV10 relaxed its atoms for up to about eight steps at Γ, and r²SCAN at one other k-point lined up the sheet and the film's middle by the potentials at their atoms. The insulator's edges are medians over 6 cells of the glass alone, which PET-MAD quenched and r²SCAN relaxed. They are from PBE0 with 1/ε∞ of exact exchange, in one snapshot of PET-MAD's zero-point and 300 K vibrations. The sheet is cut from the 2H crystal, as r²SCAN+rVV10 relaxes that. Its edges are the free sheet's in HSE06, each moved as spin–orbit coupling moves r²SCAN's. The code is our DFT code, but for the crystal, the spin–orbit shifts and the glass's ε∞, which are VASP's.", "check_against_measurements": {"summary": "This method failed its check, against 20 barriers for holes by photoemission on MoS₂ and WS₂ of one or more layers. A change of insulator was 1.31 eV off (root mean square), where 0.5 was allowed and predicting no change gives 1.28. The values were 1.0 eV off, and the worst, one each of TiO₂ and ZnO, 2.5 eV. Three changes of channel on silica were 0.95 eV off, against 0.57. Six conduction edges by internal photoemission were from 0.4 eV too low to 1.4 eV too high. These figures are from before hydrogen was tethered to the anions in the melt. The channel's gap, which the barrier for electrons subtracts, is unchecked, as are the density, the permittivity and the bonds.", "properties": {}}, "caveats": ["The barriers rest on the dipoles of the film's faces, which the potential and the assumed amount of hydrogen set, and the standard errors leave that out. The potential feels no long-range field, and nothing keeps a film unpolarised. So a stack's barriers are for the film's middle, between faces whose own can differ by 2 eV. An insulator that is grown on a sheet may meet it quite differently, and its screening of the sheet's gap isn't included.", "A stack has a gap if r²SCAN gives it over 0.3 eV at its one k-point. The others are averaged in, and the mean is unsound if they are the majority.", "By our own rule, a cell is partly crystallised if its cations' strongest Bragg peak is over half a perfect crystal's. Glassy ones have 0.15 to 0.4 of it, and some lie between.", "The hybrid's gaps of these glasses can miss those of real films by about 2 eV either way. Silica's is 9.9 eV against a measured 8.9 (Afanas'ev and Stesmans, 2000).", "The quick quench leaves defects in some films, such as molecules of water, or silicon with under four anions."], "this_stack": {"electron_barrier_ev": 2.665, "hole_barrier_ev": 1.241, "r2scan_gap_at_one_k_point_ev": 1.428}, "mean_of_all_stacks": {"electron_barrier_ev": 2.53, "hole_barrier_ev": 1.376, "percent_with_a_gap": 100.0}, "partly_crystallised": false, "strongest_bragg_peak_of_the_cations": 0.209, "closest_pair_across_without_hydrogen": {"atoms": "Se–O", "angstrom": 2.98}, "hydrogens_on_no_anion": 0, "oxygens_with_two_or_more_hydrogens": 0, "quench_ps": 15.0, "structure_from_learned_potential": {"lattice_angstrom": [[11.424, 0.0, 0.0], [-5.712, 9.894, 0.0], [0.0, 0.0, 25.622]], "sites_fractional": [["W", 0.1724, 0.6557, 0.064], ["Se", 0.8397, 0.3229, 0.9993], ["Se", 0.8423, 0.3248, 0.1289], ["W", 0.3367, 0.9889, 0.0644], ["Se", 0.0068, 0.6558, 0.999], ["Se", 0.0062, 0.6571, 0.1286], ["W", 0.1754, 0.1562, 0.0632], ["Se", 0.8409, 0.8228, 0.9983], ["Se", 0.84, 0.8232, 0.1286], ["W", 0.3409, 0.4898, 0.0638], ["Se", 0.0075, 0.157, 0.9986], ["Se", 0.0072, 0.1553, 0.1267], ["W", 0.5095, 0.8238, 0.0638], ["Se", 0.1745, 0.4904, 0.9988], ["Se", 0.1746, 0.4906, 0.129], ["W", 0.5062, 0.3241, 0.0645], ["Se", 0.1736, 0.9895, 0.9981], ["Se", 0.1719, 0.9895, 0.1291], ["W", 0.6732, 0.6569, 0.0635], ["Se", 0.3415, 0.3235, 0.9985], ["Se", 0.3394, 0.3231, 0.1291], ["W", 0.8387, 0.9884, 0.0632], ["Se", 0.5065, 0.6563, 0.9985], ["Se", 0.5073, 0.6566, 0.1287], ["W", 0.6754, 0.1562, 0.065], ["Se", 0.3401, 0.8234, 0.0004], ["Se", 0.3417, 0.824, 0.1279], ["W", 0.8401, 0.4902, 0.0641], ["Se", 0.5064, 0.1542, 0.0021], ["Se", 0.5053, 0.1553, 0.1287], ["W", 0.0074, 0.8236, 0.0636], ["Se", 0.6731, 0.4891, 0.9994], ["Se", 0.6736, 0.491, 0.1288], ["W", 0.0079, 0.3248, 0.0639], ["Se", 0.6737, 0.9919, 0.9989], ["Se", 0.6748, 0.9892, 0.1294], ["Mg", 0.573, 0.7984, 0.4417], ["Mg", 0.5677, 0.9127, 0.8477], ["O", 0.1122, 0.4268, 0.3487], ["O", 0.5425, 0.2753, 0.5643], ["Y", 0.528, 0.5869, 0.3164], ["Mg", 0.206, 0.0438, 0.8072], ["Y", 0.0102, 0.2717, 0.6434], ["O", 0.5792, 0.6324, 0.4653], ["Mg", 0.5704, 0.5929, 0.6404], ["O", 0.9665, 0.5937, 0.5864], ["Mg", 0.9922, 0.4584, 0.818], ["Y", 0.8168, 0.1228, 0.7709], ["O", 0.4003, 0.0966, 0.3667], ["O", 0.5024, 0.7485, 0.8015], ["O", 0.6031, 0.9822, 0.4133], ["O", 0.2534, 0.4666, 0.7734], ["O", 0.992, 0.2966, 0.2449], ["O", 0.7439, 0.2013, 0.3212], ["Mg", 0.8989, 0.6739, 0.7937], ["O", 0.0667, 0.3903, 0.8685], ["O", 0.664, 0.7765, 0.5966], ["Y", 0.7689, 0.401, 0.5769], ["Mg", 0.5945, 0.1279, 0.6768], ["Y", 0.2651, 0.9102, 0.6952], ["O", 0.309, 0.9708, 0.776], ["Y", 0.1338, 0.5008, 0.2671], ["O", 0.6604, 0.9205, 0.5058], ["O", 0.6648, 0.4231, 0.3925], ["Mg", 0.8684, 0.8324, 0.2939], ["O", 0.3503, 0.9212, 0.487], ["O", 0.0542, 0.8488, 0.8272], ["O", 0.8365, 0.4772, 0.8081], ["O", 0.6653, 0.2862, 0.2361], ["Mg", 0.9763, 0.9977, 0.4197], ["Y", 0.9763, 0.7012, 0.5115], ["Y", 0.5763, 0.4911, 0.5259], ["O", 0.428, 0.4717, 0.5843], ["Mg", 0.9901, 0.6919, 0.3355], ["O", 0.0283, 0.6139, 0.6905], ["O", 0.8111, 0.9584, 0.2713], ["Y", 0.6468, 0.2866, 0.8225], ["Y", 0.1733, 0.0225, 0.3336], ["Mg", 0.2773, 0.488, 0.5595], ["Mg", 0.2155, 0.8175, 0.8228], ["O", 0.3978, 0.452, 0.3764], ["O", 0.0458, 0.9366, 0.2607], ["O", 0.3347, 0.5215, 0.2795], ["O", 0.3439, 0.4478, 0.8738], ["O", 0.2308, 0.189, 0.7552], ["O", 0.1678, 0.1937, 0.3022], ["O", 0.2114, 0.413, 0.487], ["Y", 0.6967, 0.9753, 0.3362], ["Y", 0.7899, 0.1174, 0.4601], ["O", 0.7857, 0.2734, 0.6425], ["O", 0.8113, 0.2626, 0.5244], ["O", 0.4108, 0.1197, 0.6662], ["Mg", 0.8384, 0.3169, 0.2601], ["O", 0.5611, 0.0022, 0.601], ["Y", 0.7425, 0.9233, 0.6642], ["O", 0.5989, 0.7191, 0.7003], ["O", 0.7918, 0.6102, 0.7249], ["O", 0.3585, 0.6966, 0.4324], ["O", 0.9575, 0.83, 0.5744], ["O", 0.6962, 0.8796, 0.8909], ["O", 0.193, 0.7697, 0.3508], ["Y", 0.9085, 0.697, 0.6482], ["Mg", 0.5373, 0.8294, 0.5682], ["O", 0.0709, 0.9158, 0.6771], ["Mg", 0.7349, 0.4588, 0.3178], ["Mg", 0.0227, 0.3986, 0.5055], ["O", 0.7669, 0.7214, 0.8197], ["Y", 0.8348, 0.9071, 0.5385], ["O", 0.3477, 0.6845, 0.5637], ["O", 0.964, 0.0931, 0.4875], ["O", 0.7576, 0.6395, 0.313], ["O", 0.3671, 0.8269, 0.872], ["O", 0.6379, 0.764, 0.3685], ["Mg", 0.4892, 0.7975, 0.7292], ["O", 0.7783, 0.5192, 0.4997], ["O", 0.3153, 0.0107, 0.2639], ["Mg", 0.3798, 0.519, 0.4452], ["O", 0.6254, 0.2592, 0.7358], ["Mg", 0.8093, 0.4368, 0.4375], ["Mg", 0.09, 0.0844, 0.7041], ["Mg", 0.9268, 0.2759, 0.3614], ["Y", 0.1154, 0.5759, 0.405], ["O", 0.4867, 0.9306, 0.3119], ["O", 0.9533, 0.0828, 0.8196], ["O", 0.9195, 0.0819, 0.7045], ["O", 0.15, 0.6323, 0.8044], ["Mg", 0.4432, 0.2616, 0.7369], ["Mg", 0.3042, 0.8376, 0.2864], ["Mg", 0.1732, 0.574, 0.7329], ["O", 0.9387, 0.3381, 0.7553], ["O", 0.9388, 0.6163, 0.4067], ["Y", 0.404, 0.0359, 0.5608], ["O", 0.925, 0.5001, 0.2979], ["O", 0.7045, 0.5405, 0.6122], ["Y", 0.0085, 0.1065, 0.2448], ["O", 0.5622, 0.3031, 0.8978], ["Mg", 0.418, 0.3301, 0.8711], ["Y", 0.3182, 0.6015, 0.8413], ["O", 0.4137, 0.3452, 0.4752], ["Y", 0.6037, 0.5929, 0.7665], ["O", 0.5267, 0.3625, 0.3028], ["Y", 0.3934, 0.9149, 0.404], ["O", 0.8639, 0.067, 0.5987], ["O", 0.3146, 0.7489, 0.6978], ["O", 0.0854, 0.4158, 0.5775], ["O", 0.6687, 0.1046, 0.83], ["Y", 0.8274, 0.4281, 0.7173], ["Mg", 0.2736, 0.3863, 0.708], ["O", 0.2003, 0.704, 0.236], ["O", 0.881, 0.0918, 0.3852], ["O", 0.2485, 0.1149, 0.5595], ["O", 0.232, 0.8651, 0.6041], ["O", 0.9657, 0.8612, 0.3621], ["O", 0.0999, 0.6055, 0.4888], ["Y", 0.1928, 0.2065, 0.4922], ["Mg", 0.7434, 0.1322, 0.5811], ["O", 0.8898, 0.8227, 0.4675], ["O", 0.2402, 0.1633, 0.8649], ["Y", 0.385, 0.2778, 0.6213], ["O", 0.5159, 0.3764, 0.8016], ["Y", 0.1637, 0.2765, 0.8258], ["Mg", 0.1266, 0.9632, 0.6029], ["O", 0.4594, 0.4195, 0.6926], ["Y", 0.4443, 0.2945, 0.399], ["O", 0.9232, 0.3541, 0.4301], ["O", 0.1835, 0.1226, 0.4144], ["Y", 0.5302, 0.1357, 0.2976], ["Y", 0.1654, 0.6275, 0.6215], ["O", 0.6336, 0.9923, 0.7134], ["Y", 0.7677, 0.6767, 0.4087], ["Mg", 0.2399, 0.368, 0.3319], ["O", 0.1798, 0.2305, 0.6516], ["Mg", 0.2908, 0.73, 0.5005], ["Y", 0.8964, 0.8999, 0.8593], ["O", 0.1734, 0.4679, 0.6728], ["H", 0.1922, 0.7317, 0.2015], ["H", 0.4924, 0.3437, 0.2677], ["H", 0.6442, 0.3078, 0.2025], ["H", 0.2426, 0.9948, 0.2401], ["H", 0.6461, 0.7837, 0.8976], ["H", 0.0448, 0.3701, 0.9047], ["H", 0.5473, 0.2414, 0.9257], ["H", 0.3566, 0.8432, 0.9081]]}, "structure_after_r2scan": {"lattice_angstrom": [[11.424, 0.0, 0.0], [-5.712, 9.894, 0.0], [0.0, 0.0, 25.622]], "sites_fractional": [["W", 0.1931, 0.6513, 0.0643], ["Se", 0.8586, 0.3178, 0.9984], ["Se", 0.8606, 0.3209, 0.129], ["W", 0.3579, 0.984, 0.0651], ["Se", 0.0271, 0.6521, 0.9983], ["Se", 0.0245, 0.652, 0.1279], ["W", 0.1952, 0.1517, 0.0634], ["Se", 0.8602, 0.8195, 0.9974], ["Se", 0.8593, 0.8184, 0.1282], ["W", 0.3595, 0.4851, 0.0639], ["Se", 0.0276, 0.1531, 0.9986], ["Se", 0.0269, 0.1522, 0.1272], ["W", 0.5288, 0.8198, 0.0641], ["Se", 0.1945, 0.4865, 0.9984], ["Se", 0.1933, 0.4858, 0.1296], ["W", 0.5261, 0.3191, 0.0641], ["Se", 0.195, 0.986, 0.9979], ["Se", 0.1915, 0.9845, 0.1296], ["W", 0.6928, 0.6521, 0.0628], ["Se", 0.3606, 0.3192, 0.9983], ["Se", 0.3596, 0.3186, 0.1294], ["W", 0.8579, 0.9845, 0.0631], ["Se", 0.5252, 0.652, 0.998], ["Se", 0.5275, 0.6519, 0.1289], ["W", 0.6945, 0.1514, 0.0649], ["Se", 0.3603, 0.819, 0.0003], ["Se", 0.361, 0.8179, 0.1295], ["W", 0.8582, 0.485, 0.0631], ["Se", 0.5262, 0.1493, 0.0013], ["Se", 0.526, 0.1515, 0.1298], ["W", 0.0271, 0.8203, 0.0631], ["Se", 0.6911, 0.4838, 0.9978], ["Se", 0.6932, 0.487, 0.1284], ["W", 0.027, 0.3213, 0.0638], ["Se", 0.6928, 0.9867, 0.9983], ["Se", 0.6943, 0.9849, 0.13], ["Mg", 0.5709, 0.8009, 0.4421], ["Mg", 0.5581, 0.911, 0.8479], ["O", 0.1056, 0.4308, 0.3477], ["O", 0.5372, 0.2721, 0.5644], ["Y", 0.5248, 0.5956, 0.3156], ["Mg", 0.1966, 0.0415, 0.8075], ["Y", 0.0069, 0.2696, 0.6427], ["O", 0.5794, 0.635, 0.4653], ["Mg", 0.5654, 0.5921, 0.6391], ["O", 0.96, 0.5889, 0.5853], ["Mg", 0.9845, 0.4587, 0.8197], ["Y", 0.8098, 0.1227, 0.771], ["O", 0.4019, 0.1033, 0.3671], ["O", 0.493, 0.7475, 0.8018], ["O", 0.6024, 0.9871, 0.4132], ["O", 0.2484, 0.4628, 0.775], ["O", 0.9975, 0.3127, 0.241], ["O", 0.7494, 0.2057, 0.3204], ["Mg", 0.8893, 0.6715, 0.7932], ["O", 0.0609, 0.3919, 0.8701], ["O", 0.6621, 0.7755, 0.597], ["Y", 0.7632, 0.3963, 0.576], ["Mg", 0.5889, 0.1239, 0.6773], ["Y", 0.2566, 0.9058, 0.6947], ["O", 0.2982, 0.9676, 0.7758], ["Y", 0.1337, 0.5164, 0.2674], ["O", 0.6582, 0.9216, 0.5063], ["O", 0.6653, 0.4299, 0.3857], ["Mg", 0.8724, 0.8381, 0.2905], ["O", 0.349, 0.9244, 0.4873], ["O", 0.0438, 0.8455, 0.8279], ["O", 0.8282, 0.4772, 0.8101], ["O", 0.6783, 0.3254, 0.2448], ["Mg", 0.9747, 0.9977, 0.4196], ["Y", 0.9699, 0.6965, 0.5101], ["Y", 0.5744, 0.4907, 0.5258], ["O", 0.4232, 0.4693, 0.5834], ["Mg", 0.9975, 0.6981, 0.3382], ["O", 0.0222, 0.6118, 0.6899], ["O", 0.816, 0.9681, 0.2715], ["Y", 0.6408, 0.2849, 0.8233], ["Y", 0.1753, 0.0306, 0.3334], ["Mg", 0.2747, 0.4886, 0.5584], ["Mg", 0.2066, 0.8145, 0.823], ["O", 0.395, 0.4623, 0.3764], ["O", 0.052, 0.9505, 0.2575], ["O", 0.3315, 0.5342, 0.2788], ["O", 0.3352, 0.4448, 0.8772], ["O", 0.2221, 0.1876, 0.7563], ["O", 0.1726, 0.205, 0.3023], ["O", 0.2076, 0.4138, 0.4857], ["Y", 0.6968, 0.9794, 0.3362], ["Y", 0.7894, 0.118, 0.4615], ["O", 0.7809, 0.272, 0.643], ["O", 0.8091, 0.2588, 0.5258], ["O", 0.4043, 0.1172, 0.6669], ["Mg", 0.845, 0.3294, 0.2627], ["O", 0.5557, 0.0008, 0.6021], ["Y", 0.7416, 0.9208, 0.6656], ["O", 0.592, 0.7154, 0.7001], ["O", 0.7847, 0.6051, 0.7241], ["O", 0.357, 0.7006, 0.4333], ["O", 0.9526, 0.8257, 0.5729], ["O", 0.6813, 0.8641, 0.8901], ["O", 0.1988, 0.7733, 0.3504], ["Y", 0.9023, 0.6924, 0.6468], ["Mg", 0.5351, 0.8293, 0.5691], ["O", 0.0626, 0.9125, 0.6764], ["Mg", 0.7306, 0.47, 0.3089], ["Mg", 0.0195, 0.3995, 0.5063], ["O", 0.7563, 0.7193, 0.8183], ["Y", 0.832, 0.9061, 0.5386], ["O", 0.3456, 0.6846, 0.5641], ["O", 0.9638, 0.093, 0.4878], ["O", 0.7463, 0.6462, 0.3072], ["O", 0.3573, 0.8261, 0.8724], ["O", 0.6366, 0.7698, 0.3691], ["Mg", 0.4837, 0.7954, 0.7289], ["O", 0.7718, 0.5127, 0.4976], ["O", 0.3196, 0.0223, 0.2644], ["Mg", 0.3795, 0.5223, 0.4462], ["O", 0.6211, 0.2547, 0.7372], ["Mg", 0.8054, 0.4386, 0.433], ["Mg", 0.085, 0.0824, 0.7037], ["Mg", 0.9263, 0.2763, 0.3638], ["Y", 0.1181, 0.5785, 0.4071], ["O", 0.4916, 0.9421, 0.3101], ["O", 0.9444, 0.0819, 0.8209], ["O", 0.9163, 0.0842, 0.7056], ["O", 0.1435, 0.6299, 0.8047], ["Mg", 0.4358, 0.2553, 0.7371], ["Mg", 0.3088, 0.8474, 0.2853], ["Mg", 0.1673, 0.5717, 0.7333], ["O", 0.9317, 0.338, 0.7579], ["O", 0.9418, 0.6214, 0.4082], ["Y", 0.4001, 0.036, 0.5619], ["O", 0.9303, 0.5175, 0.2959], ["O", 0.6986, 0.5376, 0.6106], ["Y", 0.0117, 0.1202, 0.2464], ["O", 0.5395, 0.2805, 0.8994], ["Mg", 0.409, 0.3271, 0.8701], ["Y", 0.3117, 0.599, 0.8415], ["O", 0.4123, 0.3494, 0.4735], ["Y", 0.5951, 0.5847, 0.7638], ["O", 0.5017, 0.3638, 0.3026], ["Y", 0.3927, 0.9193, 0.4047], ["O", 0.8592, 0.0633, 0.5996], ["O", 0.3086, 0.7464, 0.6978], ["O", 0.0841, 0.4156, 0.5777], ["O", 0.6618, 0.1031, 0.8312], ["Y", 0.8223, 0.4254, 0.7172], ["Mg", 0.2671, 0.3819, 0.7092], ["O", 0.1968, 0.7186, 0.233], ["O", 0.8805, 0.0926, 0.3856], ["O", 0.2447, 0.1147, 0.5593], ["O", 0.2262, 0.8628, 0.6042], ["O", 0.9684, 0.8622, 0.3588], ["O", 0.1001, 0.6077, 0.4902], ["Y", 0.1922, 0.2075, 0.4915], ["Mg", 0.7386, 0.1288, 0.5826], ["O", 0.886, 0.8224, 0.4655], ["O", 0.2303, 0.1597, 0.866], ["Y", 0.3808, 0.2768, 0.6213], ["O", 0.5083, 0.3719, 0.8019], ["Y", 0.1531, 0.2737, 0.8268], ["Mg", 0.1207, 0.9606, 0.6019], ["O", 0.4544, 0.4167, 0.6935], ["Y", 0.4438, 0.3039, 0.3967], ["O", 0.9208, 0.3562, 0.4311], ["O", 0.1812, 0.1241, 0.4131], ["Y", 0.5334, 0.1471, 0.2996], ["Y", 0.16, 0.6243, 0.6215], ["O", 0.6305, 0.9895, 0.7139], ["Y", 0.7628, 0.679, 0.4073], ["Mg", 0.2382, 0.3791, 0.3318], ["O", 0.176, 0.2281, 0.6514], ["Mg", 0.2902, 0.7343, 0.5017], ["Y", 0.8869, 0.8969, 0.8584], ["O", 0.1668, 0.4641, 0.6741], ["H", 0.1284, 0.7379, 0.2205], ["H", 0.4324, 0.3291, 0.2759], ["H", 0.6528, 0.3606, 0.2155], ["H", 0.2461, 0.0077, 0.241], ["H", 0.6374, 0.7693, 0.8804], ["H", 0.0411, 0.3698, 0.9063], ["H", 0.4952, 0.1921, 0.9149], ["H", 0.3477, 0.8458, 0.9082]]}, "definitions": "The barrier for holes is the channel's valence edge less the insulator's, and that for electrons is the insulator's conduction edge less the channel's. By our own rule, the glass's valence edge passes over one filled level for every 20 anions, which in oxides usually puts it 0.2 to 0.7 eV under the highest, and with nitrogen can put it further. Its conduction edge passes over up to as many empty levels that are spread over fewer than ten atoms.", "run_times": ["r²SCAN and HSE06 on the channel in our DFT code, 2 runs (3 to 12 atoms): 24 to 45 s each on 16 vCPUs (AMD EPYC, Intel Xeon).", "melt, quench and vibrations of the glass with PET-MAD, 6 runs (108 atoms): 1,428 to 1,977 s each on 4 vCPUs (AMD EPYC).", "r²SCAN relaxation of the glass in our DFT code, 6 runs (108 atoms): 84 to 479 s each on 16 vCPUs (AMD EPYC, Intel Xeon).", "levels of the glass in our DFT code, once with HSE06 and twice with dielectric-dependent PBE0, 6 runs (108 atoms): 195 to 563 s each on 16 vCPUs (AMD EPYC, Intel Xeon).", "melt and quench of the film with PET-MAD, 16 runs (147 atoms): 1,345 to 2,905 s each on 4 vCPUs (AMD EPYC, Intel Xeon).", "relaxation of the sheet on the film with PET-MAD and D3, 16 runs (183 atoms): 555 to 850 s each on 4 vCPUs (AMD EPYC).", "r²SCAN+rVV10 relaxation of the stack in our DFT code, 16 runs (183 atoms): 96 to 164 s each on 16 vCPUs (AMD EPYC, Intel Xeon)."]}